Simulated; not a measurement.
{"formula": "Ni15PtAl4", "space_group": "P4/mmm", "property": "Bader charges", "method": {"name": "r²SCAN, with Bader's analysis of the density", "program": "our DFT code", "known_error": "In our tests on over 100 crystals, our DFT code's and VASP's mean charges of an element differed by 0.01 e in the median, and by about 0.3 e at most, in perchlorates, where our DFT code's match a calculation with all the electrons."}, "notes": ["Sites are numbered by element in the order of the structure's list, and are given only where an element's atoms differ by 0.05 e or more.", "A Bader charge is not an oxidation state: in a salt it's usually smaller, and in an alloy it also counts how the atoms share the space.", "Our own script averages the atoms' charges, and gives any maximum of the density on a bond between two like atoms of a non-metal or metalloid to those atoms.", "Electrons between the atoms, as in an electride, count as an atom's unless the density has a maximum there.", "The values leave out spin–orbit coupling.", "The remaining notes are on the crystal's structure and ground state.", "r²SCAN can give a metal moments that are too large, or that the real one lacks, and can choose the wrong order."], "values": {"mean_charges_e": {"Ni": -0.5, "Pt": -0.65, "Al": 2.03}, "charges_of_unlike_sites_e": {"Ni1": 0.2, "Ni2": -0.7, "Ni3": -0.62, "Ni4": -0.65, "Ni5": -0.23, "Ni6": -0.7}, "mean_basin_volumes_Å3": {"Ni": 12.4, "Pt": 16.2, "Al": 5.0}}, "structure": {"cell": {"a": 3.551, "c": 17.694}, "sites": [["Ni", "1a", 0, 0, 0], ["Ni", "2e", 0, 0.5, 0.5], ["Ni", "2g", 0, 0, 0.2032], ["Ni", "2g", 0, 0, 0.401], ["Ni", "4i", 0, 0.5, 0.1041], ["Ni", "4i", 0, 0.5, 0.3024], ["Pt", "1c", 0.5, 0.5, 0], ["Al", "2h", 0.5, 0.5, 0.2045], ["Al", "2h", 0.5, 0.5, 0.4016]], "relaxed_in": "r²SCAN", "starting_structure": "a calculated one from the Alexandria database"}, "ground_state": {"method": "r²SCAN", "program": "our DFT code", "energy_above_hull_meV_per_atom": 31, "magnetic_order": "ferromagnetic"}, "run_times": {"this_property": ["Our DFT code, r²SCAN single point with Bader charges (20 atoms, 1,014 k-points, spin-polarised): 4.2 min on 16 vCPUs (Intel Xeon)."]}}